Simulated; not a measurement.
{"formula": "Cu2ZrTe3", "space_group": "C2/m", "property": "point defect", "of": {"defect": "interstitial H"}, "method": {"name": "HSE06 supercell at one k-point, with the atoms held where r²SCAN+rVV10 left them after a search in PBEsol, and corrected for its size", "program": "VASP 6.6.1, with our DFT code for the band gap and the permittivities, and pydefect 0.10.1 for the correction", "known_error": "Hydrogen's levels were 0.09 eV from measured ones on average in eight semiconductors; those tests had no host whose gap r²SCAN closes."}, "notes": ["A shallow level's depth isn't the hybrid's own, since the model takes its mass and permittivity from the study in r²SCAN.", "The remaining notes are on the crystal's structure and ground state.", "r²SCAN+rVV10 puts Cu's and Ag's filled d levels too high, so such a compound's gap is typically 0.6 to 1.1 eV too narrow, and can close."], "caution": "Some of these results are doubtful; see the notes after them.", "structure": {"cell": {"a": 20.375, "b": 4.062, "c": 7.289, "beta": 98.83}, "sites": [["Cu", "4i", 0.0487, 0, 0.1482], ["Cu", "4i", 0.2857, 0, 0.576], ["Zr", "4i", 0.3539, 0, 0.9493], ["Te", "4i", 0.079, 0, 0.8171], ["Te", "4i", 0.2499, 0, 0.2204], ["Te", "4i", 0.4154, 0, 0.6372]], "relaxed_in": "r²SCAN+rVV10", "starting_structure": "a calculated one from the Materials Project"}, "values": {"host_band_gap_eV": 0.3, "stable_charges": [0, -1], "transition_levels": [{"charges": "0/-1", "above_valence_band_eV": 0.02, "below_conduction_band_eV": 0.28, "kind": "shallow acceptor"}]}, "ground_state": {"method": "r²SCAN+rVV10", "program": "our DFT code", "energy_above_hull_meV_per_atom": 0, "magnetic_order": "none"}, "notes_on_the_results": {"notes": ["Charges from +1 to −1 were calculated, in a supercell of 48 atoms whose images lie 10.9 Å apart. There, at one mean-value k-point, away from Γ, VASP relaxed twelve defect structures with PBEsol, and then, with r²SCAN+rVV10, the best at each charge that the defect held. A relaxation stops, often at its first step in the second functional, once it is predicted to gain under 4 meV more in the first or 8 meV in the second, and that gain is counted. One that runs out of steps may have up to 50 meV left. The size correction (after Kumagai and Oba) uses a static permittivity of 11 to 21 by axis, from our DFT code's perturbation theory with r²SCAN. That functional gives this crystal next to no gap, so the permittivity is a rough one, from a coarse k-mesh that avoids the points of high symmetry, and with the response to a field in HSE06.", "VASP then ran HSE06 on three of the defect's structures and on the perfect cell, with the atoms held. Those are the states that were stable in r²SCAN or might become so, and the hybrid hasn't tested any other charge. The valence-band top is the perfect cell's highest level, moved by r²SCAN's step from its k-point to the true top, and the gap of 0.3 eV is HSE06's by our DFT code. Spin–orbit coupling is left out, and may narrow that gap by up to a few tenths of an eV.", "As the Fermi level rises through the gap, the defect's charge goes from 0 to −1. (0/−1) is shallow: no deeper state of its hole was found, and a hydrogen-like model with a calculated band mass of 0.3 free-electron masses binds it by roughly 0.019 eV. No positive state was found to be stable in the gap (though the crossing (+1/−1) lies only 0.08 eV inside the valence band).", "Counting from the valence-band top, the study from r²SCAN+rVV10's energies, in the same gap, has (0/−1) at 0.07 eV.", "At a charge of −1, it has 1 Cu at 1.80 Å and 2 Zr at 1.94 Å.", "Only its likeliest places were calculated, so a lower one may have been missed. With so narrow a gap in r²SCAN the bands are far from parabolic, so the band mass is rough, and so is a shallow level's depth. Only the nearest neighbours are listed, so longer bonds may be left out.", "In r²SCAN+rVV10 the crystal's bands meet or nearly do, so its step to the valence-band top is rough."]}, "run_times": {"this_property": ["Our DFT code, r²SCAN single point (12 atoms, 36 k-points): 10 s on 4 vCPUs (AMD EPYC).", "Our DFT code, r²SCAN single point (12 atoms, 360 k-points): 16 s on 16 vCPUs (AMD EPYC).", "Our DFT code, r²SCAN single point with band energies, 3 runs (12 atoms, 160 k-points): from 10 s (bands at 21 k-points) to 22 s (bands at 233 k-points) on 16 vCPUs (AMD EPYC), summing to 43 s.", "Our DFT code, r²SCAN single point with band energies (12 atoms, 80 k-points, bands at 4 k-points): 20 s on 4 vCPUs (AMD EPYC).", "Our DFT code, HSE06 single point with band energies, 4 runs (12 atoms, 64 k-points): from 6.2 min (bands at 3 k-points) to 8.2 min (bands at 11 k-points) on 16 vCPUs (AMD EPYC), summing to 30 min.", "Our DFT code, HSE06 single point (12 atoms, 64 k-points): 3.6 min on 16 vCPUs (AMD EPYC).", "Our DFT code, r²SCAN DFPT permittivity and Born charges with their ground state, stopped by an error (12 atoms, 36 k-points): 4.5 min on 16 vCPUs (AMD EPYC).", "Our DFT code, HSE06 DFPT permittivity and Born charges with their ground state (12 atoms, 36 k-points): 46 min on 32 vCPUs (AMD EPYC).", "Our DFT code, r²SCAN DFPT Γ-point phonons with their ground state (12 atoms, 36 k-points): 19 min on 16 vCPUs (AMD EPYC).", "pydefect, finite-size charge corrections, 14 runs: 2 to 4 s each on 4 vCPUs (AMD EPYC), summing to 37 s.", "Its runs, timed or not, include those on the perfect crystal, and the semilocal search for the defect's structures."]}}